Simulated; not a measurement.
{"formula": "La11Ni4Al9", "space_group": "Cmmm", "property": "relaxed structure and formation energy", "method": {"name": "r²SCAN", "program": "dft", "known_error": "On alloys and other crystals with few anions or none in our tests, it missed measured formation enthalpies by 0.05 eV per atom and volumes by 1.5% on average. Its competing phases and elements may have used any of our builds. Put on one zero, their energies agreed within 0.13 meV per atom in nine of ten, but about one magnetic run in fifty ended in another state."}, "notes": ["A learned potential took the relaxation's first steps, and DFT finished it. No distortion of lower symmetry was looked for, except any that an order of spins or orbitals brings, so the crystal may be unstable against one.", "The hull is built from a list of measured and predicted phases of these elements, in the same method. Most of those were relaxed by a learned potential and then loosely by DFT, which in a few left the potential's cell as it was.", "In our tests the cohesive energies of 22 transition metals missed by 0.4 eV per atom on average, and a compound carries its elements' errors in proportion.", "The states at the Fermi level are averaged over about 0.1 eV.", "A label such as La1 counts that element's sites, in the structure's order.", "The formation energy is relative to double hcp La, ferromagnetic fcc Ni and fcc Al.", "Our list of phases has no other structure of this formula, so none was compared."], "structure": {"cell": {"a": 14.456, "b": 21.648, "c": 3.81}, "sites": [["La", "2a", 0, 0, 0], ["La", "4g", 0.3138, 0, 0], ["La", "4i", 0, 0.1647, 0], ["La", "4i", 0, 0.3757, 0], ["La", "8p", 0.2399, 0.1742, 0], ["Ni", "8q", 0.1621, 0.3967, 0.5], ["Al", "2c", 0.5, 0, 0.5], ["Al", "8q", 0.0968, 0.2709, 0.5], ["Al", "8q", 0.1565, 0.0667, 0.5]], "relaxed_in": "r²SCAN", "before_relaxation": {"source": "a calculated one from the Alexandria database", "space_group": "Cmmm", "cell": {"a": 14.437, "b": 21.627, "c": 3.81}, "sites": [["La", "2a", 0, 0, 0], ["La", "4g", 0.3124, 0, 0], ["La", "4i", 0, 0.1642, 0], ["La", "4i", 0, 0.3747, 0], ["La", "8p", 0.2397, 0.1744, 0], ["Ni", "8q", 0.1596, 0.3974, 0.5], ["Al", "2c", 0.5, 0, 0.5], ["Al", "8q", 0.0979, 0.2698, 0.5], ["Al", "8q", 0.1552, 0.0673, 0.5]]}}, "values": {"formation_energy_eV_per_atom": -0.411, "energy_above_hull_meV_per_atom": 53, "cohesive_energy_eV_per_atom": 4.34, "band_gap_eV": 0.0, "states_at_fermi_level_per_eV_per_atom": 0.59, "unenhanced_sommerfeld_coefficient_mJ_per_K2_per_mol_of_atoms": 1.4, "density_g_per_cm3": 5.59, "volume_Å3_per_atom": 24.84, "magnetic_order": "none", "dimensions_of_bonding": 3, "is_polar": false, "nearest_neighbours_Å": {"Ni–Al": 2.74, "La–Ni": 2.83, "La–Al": 3.24}, "neighbours": {"La1": "8 Al at 3.29 Å and 4 La (2 at 3.57 and 2 at 3.81 Å) [cuboctahedron]", "La2": "4 Ni at 2.96 Å, 6 Al at 3.30 Å and 6 La (4 at 3.81 and 2 at 3.92 Å)", "La3": "8 Al (4 at 3.30 and 4 at 3.64 Å) and 5 La (2 at 3.47, 1 at 3.57 and 2 at 3.81 Å)", "La4": "4 Ni at 3.05 Å, 6 Al (4 at 3.28 and 2 at 3.30 Å) and 6 La (4 at 3.81 and 2 at 3.91 Å)", "La5": "2 Ni at 2.83 Å (85° apart), 6 Al (2 at 3.24, 2 at 3.26 and 2 at 3.51 Å) and 6 La at 3.29 to 3.92 Å", "Ni": "3 Al (1 at 2.74, 1 at 2.88 and 1 at 3.24 Å) and 6 La (2 at 2.83, 2 at 2.96 and 2 at 3.05 Å)", "Al1": "4 Ni at 3.24 Å and 8 La at 3.30 Å", "Al2 and Al3": "1 Al at 2.80 to 2.89 Å, 1 Ni at 2.74 to 2.88 Å (Al–Al–Ni 107 to 109°) and 8 La at 3.24 to 3.64 Å"}, "shortest_distances_of_other_pairs_Å": {"Ni–Ni": 3.81}, "lowest_mixture_of_other_formulas": [{"formula": "LaNiAl", "space_group": "C2/m", "share_of_atoms": 0.5, "formation_energy_eV_per_atom": -0.532, "structure_is_from": "OQMD"}, {"formula": "LaAl", "space_group": "Cmcm", "share_of_atoms": 0.333, "formation_energy_eV_per_atom": -0.466, "structure_is_from": "the Materials Project"}, {"formula": "La3Al", "space_group": "P6_3/mmc", "share_of_atoms": 0.167, "formation_energy_eV_per_atom": -0.259, "structure_is_from": "the Materials Project"}], "energy_above_that_mixture_meV_per_atom": 53}, "notes_on_the_results": {"notes": ["The relaxed crystal is itself among the listed phases, one built by analogy with a form of La₁₁Ni₄In₉.", "No lower state came from starting with parallel or opposed spins."]}, "run_times": {"relaxation_and_ground_state": ["The learned potential PET-OMat, first guess at the structure, which DFT may not use (24 atoms): 8 s on 4 vCPUs (Intel Xeon).", "r²SCAN single point, 2 runs (24 atoms): 25 s (56 k-points, light settings) and 52 s (24 k-points, spin-polarised) on 4 vCPUs (Intel Xeon).", "r²SCAN single point, 13 runs: from 10 s (24 atoms, 64 k-points, light settings) to 46 s (48 atoms, 45 k-points, spin-polarised, light settings) on 16 vCPUs, summing to 5.0 min.", "r²SCAN relaxation (24 atoms, 64 k-points, 6 steps): 35 s on 16 vCPUs (AMD EPYC).", "r²SCAN single point with band energies (24 atoms, 90 k-points, bands at 94 k-points): 48 s on 16 vCPUs (AMD EPYC).", "Together these used 1.8 vCPU-hours."]}}